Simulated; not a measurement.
{"formula": "CaMgPt2Ga", "space_group": "I-4m2", "property": "plasma frequency and Fermi velocity", "method": {"name": "r²SCAN", "program": "The DFT code and BoltzTraP2 26.3.1", "known_error": "In our tests on 28 metals, its plasma frequencies missed the measured ones by 13% in the median and were mostly too high, most of all in the magnets Fe and FeSn, at 1.7 and 2.6 times the measured."}, "notes": ["BoltzTraP2 interpolated the bands from 187 irreducible k-points. The sums over the Fermi surface are at 300 K, without spin–orbit coupling. The plasma frequency is Drude's, unscreened. All electrons are taken to have one mean free path λ, which isn't calculated. Correlations that make electrons heavier are left out."], "structure": {"cell": {"a": 4.072, "c": 11.713}, "sites": [["Ca", "2a", 0, 0, 0], ["Mg", "2c", 0, 0.5, 0.25], ["Pt", "4e", 0, 0, 0.3876], ["Ga", "2d", 0, 0.5, 0.75]], "relaxed_in": "r²SCAN", "starting_structure": "a calculated one from the Alexandria database"}, "values": {"plasma_frequency_eV": 5.51, "rms_fermi_velocity_1e5_m_per_s": 7.98, "resistivity_times_mean_free_path_1e-16_ohm_m2": 13.5, "lowest_plasma_frequency_eV": 5.23, "highest_plasma_frequency_eV": 6.03, "resistivity_times_mean_free_path_along_best_axis_1e-16_ohm_m2": 12.1, "resistivity_times_mean_free_path_along_worst_axis_1e-16_ohm_m2": 14.4}, "ground_state": {"method": "r²SCAN", "program": "dft", "energy_above_hull_meV_per_atom": 50, "magnetic_order": "none"}, "notes_on_the_results": {"notes": ["The plasma frequency is 5.23 eV in the ab plane and 6.03 along c, with a root mean square of 5.51. On their own k-mesh, these sums have 0.35 states per eV and atom at the Fermi level.", "The resistivity times λ is 14.4 × 10⁻¹⁶ Ω m² in the ab plane and 12.1 along c, with a harmonic mean of 13.5."]}, "run_times": {"this_property": ["r²SCAN single point with band energies, 3 runs (5 atoms, 512 k-points): from 12 s (bands at 187 k-points) to 34 s (bands at 320 k-points) on 4 vCPUs, summing to 64 s.", "BoltzTraP2, band interpolation and Boltzmann transport, 2 runs (5 atoms, 4 bands): 8 s (87 irreducible k-points) and 9 s (187 irreducible k-points) on 4 vCPUs (AMD EPYC).", "Together these used 5.4 vCPU-minutes."]}}